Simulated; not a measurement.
{"formula": "SrCu9Si2", "space_group": "I4_1/amd", "property": "orbital make-up of the electronic states", "method": {"name": "r²SCAN, with Löwdin's projections of the states", "program": "our DFT code", "known_error": "In our tests on 61 crystals, our DFT code and VASP agreed within 0.05 eV on a centre and 1 point on a share nine times in ten, but another choice of orbitals often changes a share by 10 to 60% of itself, and typically moves a centre by 0.1 eV, or by 0.3 for an early metal's d and 0.7 for a metal's p."}, "notes": ["Our DFT code projects the states on free atoms' orbitals, made orthogonal by Löwdin's method, and our own script averages over energy, so counts and shares are approximate.", "A shell's centre is the mean energy of the middle 80% of its filled states, over all its element's atoms, and its marks are the means around their 10% and 90% points. Its count includes its share of the bonds, so a formally empty shell has one too.", "Energies are from the Fermi level, and states are counted down to −12 eV, or −17 for Si 3p. A shell may have gaps between its marks, so its centre is a mean and needn't be a level. Weight in a distant band can pull a mark far out, and the centre too.", "Densities of states are of both spins, and are converged to about 5%, except beside narrow peaks and in dips. Those at the Fermi level are averaged over about 0.1 eV, so beside a steep edge they take in its tail.", "The rest of the states lies in shells that aren't named, such as most elements' outer s, or in no orbital, as between the atoms. Most metals' empty p shells aren't projected on, so their neighbours' counts and shares take in part of that weight.", "The empty d shell of Sr is projected on for the shares, and not for the counts.", "The d shell of Sr is wide enough to take in part of the neighbours' states, so its weight at the Fermi level can be too high."], "values": {"filled_shells": {"Cu 3d": {"electrons_per_atom": 9.8, "centre_eV": -3.24, "lower_mark_eV": -4.6, "upper_mark_eV": -2.1}, "Si 3p": {"electrons_per_atom": 3.6, "centre_eV": -4.0, "lower_mark_eV": -6.9, "upper_mark_eV": -0.5}}, "states_at_the_fermi_level_per_eV_per_atom": 0.39, "mean_states_per_eV_per_atom_in_ranges_from_the_fermi_level": {"−1.5 to 0 eV": 0.42, "−0.3 to 0 eV": 0.45, "0 to 0.3 eV": 0.39, "0 to 1.5 eV": 0.25}, "shares_at_the_fermi_level_percent": {"Si 3p": 30, "Cu 3d": 27, "Sr 4d": 11, "the rest": 32}, "states_at_the_fermi_level_per_eV_per_atom_of_its_element": {"Sr 4d": 0.54, "Cu 3d": 0.14, "Si 3p": 0.7}}, "structure": {"origin_choice": 2, "cell": {"a": 10.097, "c": 6.437}, "sites": [["Sr", "4a", 0, 0.75, 0.125], ["Cu", "4b", 0, 0.25, 0.375], ["Cu", "32i", 0.1242, 0.0434, 0.1927], ["Si", "8d", 0, 0, 0.5]], "relaxed_in": "r²SCAN", "starting_structure": "a calculated one from the Alexandria database"}, "ground_state": {"method": "r²SCAN", "program": "our DFT code", "energy_above_hull_meV_per_atom": 32, "magnetic_order": "none"}, "notes_on_the_results": {"notes": ["Within 1.5 eV of the Fermi level the density of states, per eV and atom and averaged over about 0.1 eV, is highest (0.50) at −1.00 eV. Within 1.5 eV of the Fermi level it is lowest (0.14) at the upper end of that range."]}, "run_times": {"this_property": ["Our DFT code, r²SCAN single point with density of states, 2 runs (24 atoms, 7×7×7 k-mesh, 12×12×12 k-mesh for the density of states): 2.5 to 3.0 min each on 16 vCPUs (Intel Xeon).", "Of these, the runs added for the analysis of the shells (methods run: r²SCAN) used 41 vCPU-minutes.", "Of these, the runs added for the analysis of the Fermi level (methods run: r²SCAN) used 48 vCPU-minutes.", "A calculation may also rest on runs that weren't added for it."]}}